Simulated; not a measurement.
{"formula": "FeSiB", "space_group": "C2/m", "property": "plasma frequency and Fermi velocity", "method": {"name": "r²SCAN", "program": "The DFT code and BoltzTraP2 26.3.1", "known_error": "In our tests on 28 metals, its plasma frequencies missed the measured ones by 13% in the median and were mostly too high, most of all in the magnets Fe and FeSn, at 1.7 and 2.6 times the measured."}, "notes": ["These are the figures of the magnetic order that is given, and can change much with that order.", "The remaining notes are on the crystal's structure and ground state.", "r²SCAN puts the magnetic metals Cr, Fe and Co too low in energy beside many of their compounds, so one that has been made can seem unstable, most of all where that element is among its competing phases.", "r²SCAN can give a metal moments that are too large, or that the real one lacks, and can choose the wrong order."], "caution": "Some of these results are doubtful; see the notes after them.", "values": {"plasma_frequency_eV": null, "rms_fermi_velocity_1e5_m_per_s": null, "resistivity_times_mean_free_path_1e-16_ohm_m2": null}, "structure": {"cell": {"a": 7.061, "b": 3.176, "c": 5.625, "beta": 108.1}, "sites": [["Fe", "4i", 0.2298, 0, 0.3133], ["Si", "4i", 0.1142, 0, 0.8685], ["B", "4i", 0.4597, 0, 0.6346]], "relaxed_in": "r²SCAN", "starting_structure": "a calculated one from the Alexandria database"}, "ground_state": {"method": "r²SCAN", "program": "dft", "energy_above_hull_meV_per_atom": 58, "magnetic_order": "antiferromagnetic"}, "notes_on_the_results": {"notes": ["The sums over the Fermi surface are at 300 K, without spin–orbit coupling. The plasma frequency is Drude's, unscreened. All electrons are taken to have one mean free path λ, which isn't calculated. Correlations that make electrons heavier are left out. The figures below failed a check, so they are only a guide, and aren't given as values.", "The plasma frequency is 2.38 eV at 7° from a, 1.24 along b and 0.75 at 7° from the normal to the ab plane, with a root mean square of 1.61. The root-mean-square velocity is 3.17 × 10⁵ m/s. On their own k-mesh, these sums have 0.098 states per eV and atom at the Fermi level.", "The resistivity times λ is 39.3 × 10⁻¹⁶ Ω m² at 6° from a, 76.6 along b and 339 at 6° from the normal to the ab plane, with a harmonic mean of 72.3.", "These figures fail our check of the slopes at some points, where the interpolated ones are about 6% too shallow."]}, "run_times": {"this_property": ["r²SCAN single point with band energies, 25 runs (12 atoms, 875 k-points, spin-polarised): from 20 s (bands at 205 k-points) to 48 s (bands at 859 k-points) on 16 vCPUs, summing to 13 min.", "BoltzTraP2, band interpolation and Boltzmann transport, 3 runs (12 atoms, 6 bands): from 5 s (205 irreducible k-points) to 13 s (1,357 irreducible k-points) on 4 vCPUs (AMD EPYC), summing to 24 s.", "BoltzTraP2, band interpolation and Boltzmann transport, 2 runs (12 atoms, 6 bands): 32 s (3,818 irreducible k-points) and 5.2 min (10,310 irreducible k-points) on 32 vCPUs.", "Together these used 6.5 vCPU-hours."]}}